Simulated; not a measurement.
{"formula": "Sr2LaAu2", "space_group": "P4/mbm", "property": "electric field gradients and quadrupole couplings", "method": {"name": "r²SCAN", "program": "dft", "known_error": "These runs use's own PAW data, which differ from the ground state's."}, "notes": ["The gradients are for atoms at rest. Vzz is the tensor's principal value of largest size. A coupling is the size of eQVzz/h, for the isotope's tabulated quadrupole moment Q (Stone, IAEA, INDC(NDS)-0833, 2021).", "Spin–orbit coupling is left out, which can move the gradients at and beside Au. In our tests it moved some heavy elements' by next to nothing, and Bi's in Bi₂Se₃ by over half."], "caution": "Some of these results are doubtful; see the notes after them.", "structure": {"cell": {"a": 8.182, "c": 4.671}, "sites": [["Sr", "4g", 0.1627, 0.6627, 0], ["La", "2b", 0, 0, 0.5], ["Au", "4h", 0.3658, 0.8658, 0.5]], "relaxed_in": "r²SCAN", "starting_structure": "a calculated one from the Alexandria database"}, "values": {"sites": {"Sr": {"Vzz_1e21_V_per_m2": -3.8, "asymmetry": 0.83, "isotope": "87Sr", "quadrupole_coupling_size_MHz": 28.0, "highest_NQR_line_MHz": 4.39}, "La": {"Vzz_1e21_V_per_m2": 5.48, "asymmetry": 0.0, "isotope": "139La", "quadrupole_coupling_size_MHz": 27.3, "highest_NQR_line_MHz": 5.85}, "Au": {"Vzz_1e21_V_per_m2": -6.95, "asymmetry": 0.73, "Vzz_axis": "at right angles to c (towards a neighbouring Au)", "isotope": "197Au", "quadrupole_coupling_size_MHz": 91.9, "highest_NQR_line_MHz": 49.9}}}, "ground_state": {"method": "r²SCAN", "program": "dft", "energy_above_hull_meV_per_atom": 69, "magnetic_order": "none"}, "notes_on_the_results": {"notes": ["By Löwdin's projections in the DFT code, Au's d orbitals hold 9.66 electrons, and dxy + dx²−y² − (dxz + dyz)/2 − dz² is −0.02, with z along the axis of Vzz. These counts move charge from anions to cations, so they compare only between sites with like neighbours, and to about 0.03 electron. A positive imbalance makes Vzz more positive, but uneven p orbitals, which aren't counted, often outweigh it.", "The gradient at Au is less sure than the known error says. Those of linear gold(I) were 11 to 38% too small, and those of square-planar gold(III) up to 1.9 mm/s off, most of all where the measured one is near zero.", "At Sr and La, a coarser mesh of k-points may change the gradient by up to a quarter, or by 0.04 × 10²¹ V/m² where it is small.", "Where the asymmetry is near 1, Vzz's sign and axis say little."]}, "run_times": {"this_property": ["r²SCAN single point with electric field gradients (10 atoms, 1,176 k-points): 60 s on 4 vCPUs (Intel Xeon).", "r²SCAN single point with electric field gradients on a coarser k-mesh as a check (10 atoms, 576 k-points): 72 s on 4 vCPUs (Intel Xeon).", "r²SCAN single point (10 atoms, 300 k-points): 27 s on 4 vCPUs (AMD EPYC).", "Together these used 11 vCPU-minutes."]}}